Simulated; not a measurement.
{"formula": "CaMg2Au8", "space_group": "C2/m", "property": "Mössbauer parameters", "of": {"nucleus": "197Au"}, "method": {"name": "r²SCAN", "program": "dft", "known_error": "Those of linear gold(I) were 11 to 38% too small, and those of square-planar gold(III) up to 1.9 mm/s off, most of all where the measured one is near zero."}, "notes": ["Spin–orbit coupling is left out, which can move the gradients at and beside Au. In our tests it moved some heavy elements' by next to nothing, and Bi's in Bi₂Se₃ by over half.", "Where the asymmetry is near 1, the signs and Vzz's axis say little.", "The line was fitted to shifts from −1.47 to +2.45 mm/s, so one outside that range may be further off."], "caution": "Some of these results are doubtful; see the notes after them.", "structure": {"cell": {"a": 15.014, "b": 4.105, "c": 6.79, "beta": 107.27}, "sites": [["Ca", "2a", 0, 0, 0], ["Mg", "4i", 0.2776, 0, 0.3435], ["Au", "4i", 0.1029, 0, 0.4595], ["Au", "4i", 0.1821, 0, 0.9116], ["Au", "4i", 0.3537, 0, 0.7923], ["Au", "4i", 0.455, 0, 0.2828]], "relaxed_in": "r²SCAN", "starting_structure": "a calculated one from the Alexandria database"}, "values": {"sites": {"Au1": {"isomer_shift_mm_per_s": null, "quadrupole_splitting_mm_per_s": 1.12, "Vzz_1e21_V_per_m2": 10.4, "asymmetry": 0.31, "Vzz_axis": "at 48° to its shortest bond (to Mg)"}, "Au2": {"isomer_shift_mm_per_s": null, "quadrupole_splitting_mm_per_s": 0.49, "Vzz_1e21_V_per_m2": 4.31, "asymmetry": 0.64, "Vzz_axis": "at 68° to its shortest bond (to Mg)"}, "Au3": {"isomer_shift_mm_per_s": null, "quadrupole_splitting_mm_per_s": 2.18, "Vzz_1e21_V_per_m2": 19.2, "asymmetry": 0.67, "Vzz_axis": "at 50° to its shortest bond (to Mg)"}, "Au4": {"isomer_shift_mm_per_s": null, "quadrupole_splitting_mm_per_s": 0.74, "Vzz_1e21_V_per_m2": 6.27, "asymmetry": 0.83, "Vzz_axis": "at 40° to its shortest bond (to Mg)"}}}, "ground_state": {"method": "r²SCAN", "program": "dft", "energy_above_hull_meV_per_atom": 43, "magnetic_order": "none"}, "notes_on_the_results": {"notes": ["The parameters are for atoms at rest. Velocities are for the γ ray of 77.3 keV. The splitting has the sign of eQVzz, for the ground level's tabulated quadrupole moment Q of +547 mb (Stone, IAEA, INDC(NDS)-0833, 2021). A site's number counts its element's sites in the structure's order.", "At Au1 the isomer shift comes out as +1.96 mm/s.", "At Au2 the isomer shift comes out as +1.57 mm/s.", "At Au2, a coarser mesh of k-points changes the quadrupole splitting by 0.05 mm/s.", "At Au3 the isomer shift comes out as +2.70 mm/s.", "At Au4 the isomer shift comes out as +1.78 mm/s.", "At Au4, a coarser mesh of k-points changes the quadrupole splitting by 0.04 mm/s.", "By Löwdin's projections in the DFT code, Au1's d orbitals hold 9.78 electrons, and dxy + dx²−y² − (dxz + dyz)/2 − dz² is −0.01, with z along the axis of Vzz; Au3's d orbitals hold 9.77 electrons, and dxy + dx²−y² − (dxz + dyz)/2 − dz² is −0.01, with z along the axis of Vzz; Au4's d orbitals hold 9.76 electrons, and dxy + dx²−y² − (dxz + dyz)/2 − dz² is 0.00, with z along the axis of Vzz. These counts move charge from anions to cations, so they compare only between sites with like neighbours, and to about 0.03 electron. A positive imbalance makes Vzz more positive, but uneven p orbitals, which aren't counted, often outweigh it.", "The isomer shift is against a source in Pt, from the density at the nucleus by a straight line that is fitted to the measured shifts of 12 sites. It misses those by nearly a fifth of their range, so the shift isn't given as a value."]}, "run_times": {"this_property": ["r²SCAN single point with electric field gradients (11 atoms, 1,024 k-points): 31 s on 16 vCPUs (Intel Xeon).", "r²SCAN single point with electric field gradients on a coarser k-mesh as a check (11 atoms, 450 k-points): 96 s on 4 vCPUs (Intel Xeon).", "r²SCAN single point (11 atoms, 450 k-points): 17 s on 16 vCPUs (AMD EPYC).", "Together these used 19 vCPU-minutes."]}}